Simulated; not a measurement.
{"formula": "SrGeO3", "space_group": "P2_1/c", "property": "relaxed structure and formation energy", "method": {"name": "r²SCAN", "program": "dft", "known_error": "On oxides and halides in our tests, it missed measured formation enthalpies by 0.07 eV per atom and volumes by 1% on average. Its competing phases and elements may have used any of our builds. Put on one zero, their energies agreed within 0.13 meV per atom in nine of ten, but about one magnetic run in fifty ended in another state."}, "notes": ["A learned potential took the relaxation's first steps, and DFT finished it. No distortion of lower symmetry was looked for, except any that an order of spins or orbitals brings, so the crystal may be unstable against one.", "The hull is built from a list of measured and predicted phases of these elements, in the same method. Most of those were relaxed by a learned potential and then loosely by DFT, which in a few left the potential's cell as it was.", "A label such as O1 counts that element's sites, in the structure's order.", "The formation energy is relative to fcc Sr (ferromagnetic in r²SCAN, unlike the real metal; the moments lower that metal by about 8 meV per Sr atom), diamond Ge and O₂ molecules.", "The gap in r²SCAN is typically 20 to 30% too narrow, by our tests."], "structure": {"cell": {"a": 5.76, "b": 7.139, "c": 8.51, "beta": 122.1}, "sites": [["Sr", "4e", 0.1203, 0.0724, 0.3681], ["Ge", "4e", 0.3776, 0.581, 0.5852], ["O", "4e", 0.1057, 0.7317, 0.4599], ["O", "4e", 0.3066, 0.1094, 0.917], ["O", "4e", 0.4721, 0.5191, 0.805]], "relaxed_in": "r²SCAN", "before_relaxation": {"source": "a calculated one from the Open Quantum Materials Database", "space_group": "P2_1/c", "cell": {"a": 5.778, "b": 7.071, "c": 8.487, "beta": 122.19}, "sites": [["Sr", "4e", 0.1178, 0.0736, 0.3676], ["Ge", "4e", 0.3773, 0.5826, 0.5874], ["O", "4e", 0.1003, 0.7333, 0.4611], ["O", "4e", 0.3033, 0.1087, 0.9135], ["O", "4e", 0.4716, 0.5177, 0.8082]]}}, "values": {"formation_energy_eV_per_atom": -2.431, "energy_above_hull_meV_per_atom": 91, "cohesive_energy_eV_per_atom": 5.27, "band_gap_eV": 4.09, "gap_is_direct": true, "least_direct_gap_eV": 4.09, "density_g_per_cm3": 4.67, "volume_Å3_per_atom": 14.82, "magnetic_order": "none", "dimensions_of_bonding": 3, "is_polar": false, "nearest_neighbours_Å": {"Ge–O": 1.71, "Sr–O": 2.44}, "neighbours": {"Sr": "7 O at 2.44 to 2.80 Å", "Ge": "4 O at 1.71 to 1.86 Å [GeO₄, with angles of 83 to 120°]", "O1": "1 Ge at 1.72 Å and 3 Sr (1 at 2.57, 1 at 2.63 and 1 at 2.80 Å)", "O2": "2 Ge at 1.84 and 1.86 Å (97° apart) and 2 Sr at 2.45 and 2.70 Å", "O3": "1 Ge at 1.71 Å and 2 Sr at 2.44 and 2.54 Å"}, "shortest_distances_of_other_pairs_Å": {"Ge–Ge": 2.76, "Sr–Sr": 3.37, "Sr–Ge": 3.37}, "lowest_mixture_of_other_formulas": [{"formula": "SrGe2O5", "space_group": "C2/c", "share_of_atoms": 0.533, "formation_energy_eV_per_atom": -2.251, "structure_is_by_analogy": true}, {"formula": "Sr2GeO4", "space_group": "Pna2_1", "share_of_atoms": 0.467, "formation_energy_eV_per_atom": -2.746, "structure_is_from": "the Materials Project"}], "energy_above_that_mixture_meV_per_atom": 51}, "measured": ["Measured on SrGeO3 (cubic perovskite, Pm-3m): band gap 2.8 eV.", "Measured on SrGeO3 (cubic perovskite, Pm-3m): band gap 2.7 eV.", "Measured on SrGeO3 (triclinic, P-1): density 4.47 g/cm³ (direct density measurement).", "Measured on SrGeO3 (cubic perovskite, Pm-3m): smallest direct gap 3.5 eV.", "Measured on SrGeO3 (C2/c): volume 15.91 Å³/atom (293 K, diffraction)."], "notes_on_the_results": {"notes": ["Through its 7 O, Sr shares edges with 4 Sr and 1 Ge, and corners with 2 Sr and 7 Ge. Through its 4 O, Ge shares edges with 1 Sr and 1 Ge, and corners with 7 Sr.", "The crystal lies 91 meV per atom above another structure of this formula, a measured one (COD 1530475) in space group P-1. That structure has a formation energy of −2.521 eV per atom and 15.1 Å³ per atom, and is listed with 60 atoms in its primitive cell. On its own mesh of k-points, that structure's gap is 4.1 eV in r²SCAN.", "No moments survive from a start with parallel spins.", "The band gap is direct, at Γ."]}, "run_times": {"relaxation_and_ground_state": ["The learned potential PET-MAD, first guess at the structure, which DFT may not use (20 atoms): 12 s on 4 vCPUs (Intel Xeon).", "r²SCAN single point (20 atoms, 36 k-points, spin-polarised): 18 s on 4 vCPUs (AMD EPYC).", "r²SCAN single point (20 atoms, 126 k-points): 6 s on 16 vCPUs (AMD EPYC).", "r²SCAN relaxation (20 atoms, 36 k-points, 5 steps): 6 s on 16 vCPUs (AMD EPYC).", "r²SCAN single point with band energies (20 atoms, 36 k-points, bands at 75 k-points): 12 s on 16 vCPUs (AMD EPYC).", "r²SCAN single point with band energies (20 atoms, 36 k-points, bands at 6 k-points): 11 s on 4 vCPUs (AMD EPYC).", "Together these used 9.1 vCPU-minutes."]}}